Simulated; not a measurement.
{"material": "amorphous SiO₂/largely crystalline HfO₂ with an oxide layer of 50% Al and 50% B", "family": "dipole layers between amorphous silica and largely crystalline hafnia", "design": {"dopant": "Al", "codopant": "B", "share": 50}, "added_cations_1e14_per_cm2": {"Al": 3.63, "B": 3.63}, "method": "Learned potentials made this structure. NEP89 quenched the two films, and PET-MAD relaxed them, and then, with every mass set to 25 u, melted the middle of the stack at 5000 K, held it at 3200 K for 4.5 ps, cooled it to 1400 K in 9 ps and then to 100 K, and relaxed it. r²SCAN at 500 eV (PAW, Γ point, dipole correction) then relaxed it for up to 12 steps, towards 0.12 eV/Å. Atoms tagged 0 stayed where the potentials put them, and those tagged 2 moved as one body. The undoped stacks' and crystalline oxides' values were calculated beforehand in the DFT code, with the same PAW files. A threshold shift is the vacuum step of a blank, which is the same stack with a layer of HfO₂, less this stack's.", "check_against_measurements": "This method missed its check: for six elements, differences between mean shifts were 0.32 V off, where 0.25 was allowed and predicting no change gives 0.44. That supports a large change's direction, and not its size. The other quantities are unchecked. Measured with Al alone, in other stacks: +40 mV for each 10¹⁴/cm² (Suarez-Segovia et al., IEEE Electron Device Letters), and +0.12 V for 0.56 nm of its oxide (Zheng et al., IEEE Transactions on Electron Devices, 2022). No measured shift was compared for B.", "limits": "There is no silicon channel, gate metal or fixed charge, and the layer was put at the interface by hand. The potentials have no explicit long-range electrostatics. PET-MAD's energies favour large dipoles more than r²SCAN's do, so it probably exaggerates differences between layers. The slab's free faces can set its gap. The melt's height is fixed by an assumed volume for each oxide, which the added thickness mostly repeats.", "note": "This is one small glass. Its step scatters from glass to glass by 0.6 to 1.2 V, depending on the layer, so only the mean of many is a prediction. A state's shares are as the DFT code divides it among the atoms, and another division would give other shares.", "zero_of_the_shifts": "The blank only adds HfO₂ to HfO₂, which should shift nothing, yet its vacuum step lies 0.26 ± 0.05 V from that of the stack with no layer, for an unknown cause. So the zero of these shifts is unsure by about that much, and those from the blank were mostly more negative than the measured ones.", "threshold_shift_of_all_cells_V": {"mean": 0.003, "standard_error": 0.094, "cells": 128, "mean_from_the_stack_with_no_layer": 0.268}, "r2SCAN": {"vacuum_step_hafnia_less_silica_eV": -1.024, "slab_gap_eV": 4.381, "highest_filled_state_shares": {"O": 0.95, "Si": 0.0, "Hf": 0.05, "B": 0.0, "Al": 0.0}, "lowest_empty_state_shares": {"O": 0.42, "Si": 0.0, "Hf": 0.58, "B": 0.0, "Al": 0.0}, "threshold_shift_V": -0.394, "largest_force_left_eV_per_angstrom": 0.078, "dopants": {"Al": {"effective_coordination_number": 4.15, "oxygen_bond_angstrom": 1.799, "share_of_its_oxygens_on_Si": 0.25, "share_of_its_oxygens_on_Hf": 0.75}, "B": {"effective_coordination_number": 2.97, "oxygen_bond_angstrom": 1.372, "share_of_its_oxygens_on_Si": 0.45, "share_of_its_oxygens_on_Hf": 0.45}}, "Si_O_Si_bridges": 43, "oxygens_on_one_Si": 10, "O_O_bonds": 0}, "structure_from_the_learned_potentials": {"cell_angstrom": [10.5, 10.5, 29.0], "elements": "O O O O O O Si O O O O O Si Si O O Si O O Si O O Si Si O O O Si O Si Si O O O O O Si O O O Si O O Si Si Si O Si Si Si Si Si O O Si Si O O O O O Si O O Si O O O O O O O Hf O Hf Hf O Hf Hf Hf O Hf O O O O O O O Hf Hf O Hf Hf O O O O Hf O O O Hf O O O O Hf O O O O O Hf O O O Hf Hf Hf O Hf O O O Hf Hf O O O O O O O O O O Hf Hf O O O Hf O O B Al O Al Al O O B O O Al B O O O O O O B", "tags": "11011101000011110100001111110101011001101010001011111001111110011000000121112121222212212121211121221121211211122111211112222122112212222121112211111111111111111111", "positions_angstrom": [[9.007, 1.954, 11.715], [3.342, 10.316, 12.858], [5.738, 10.232, 6.534], [5.647, 8.308, 14.157], [9.435, 5.212, 13.485], [4.453, 1.3, 11.006], [6.43, 6.566, 7.762], [1.726, 8.434, 12.117], [1.25, 0.537, 7.647], [0.655, 1.933, 5.527], [3.642, 8.702, 6.972], [6.142, 5.999, 9.284], [5.782, 4.45, 12.43], [5.038, 6.575, 10.329], [10.067, 1.313, 9.322], [5.963, 9.957, 12.032], [0.728, 7.141, 8.163], [2.29, 1.995, 9.617], [9.621, 7.134, 5.617], [8.644, 1.46, 8.502], [10.139, 5.967, 7.921], [3.02, 0.403, 5.854], [4.5, 3.254, 14.966], [10.149, 4.792, 12.096], [6.798, 5.255, 13.452], [0.551, 6.067, 11.738], [9.81, 8.543, 11.554], [0.615, 7.608, 11.267], [0.461, 9.756, 5.422], [6.175, 8.469, 12.633], [0.999, 1.764, 8.684], [4.86, 5.266, 11.341], [2.16, 6.698, 7.511], [0.957, 7.503, 9.709], [6.699, 3.355, 11.653], [4.944, 6.432, 7.048], [1.363, 0.512, 6.031], [7.805, 2.506, 9.434], [7.732, 8.105, 12.812], [7.773, 0.113, 8.276], [3.423, 0.832, 9.815], [8.379, 9.39, 6.105], [4.935, 10.436, 15.903], [7.14, 9.61, 7.162], [4.124, 10.233, 6.912], [3.674, 7.267, 7.683], [5.311, 1.103, 13.76], [10.28, 2.947, 6.512], [2.082, 9.993, 11.898], [9.142, 8.857, 13.009], [10.48, 1.929, 12.418], [8.116, 3.068, 10.923], [9.006, 4.446, 10.975], [0.056, 8.493, 7.568], [9.87, 8.713, 6.115], [4.76, 0.455, 12.384], [0.577, 3.437, 12.214], [0.932, 0.657, 12.052], [4.764, 3.732, 13.458], [8.001, 6.545, 15.382], [2.886, 6.051, 14.956], [9.252, 5.818, 6.564], [8.962, 2.128, 7.05], [5.511, 7.63, 11.433], [8.121, 5.166, 14.429], [9.746, 4.379, 5.921], [3.961, 7.389, 9.278], [6.796, 8.162, 7.826], [7.65, 5.815, 6.97], [4.055, 0.388, 8.405], [0.745, 3.134, 7.827], [2.61, 10.051, 10.367], [5.008, 6.591, 22.048], [6.663, 4.295, 18.221], [4.659, 0.423, 18.12], [8.376, 5.432, 18.542], [5.007, 2.707, 23.522], [6.743, 8.204, 19.542], [3.257, 4.003, 23.152], [9.69, 7.934, 16.119], [1.508, 2.707, 23.524], [6.759, 9.254, 23.149], [10.258, 0.224, 21.763], [6.757, 2.753, 21.567], [4.445, 4.607, 15.968], [5.01, 7.959, 23.519], [5.007, 10.399, 23.574], [6.609, 0.823, 18.034], [3.255, 2.752, 21.567], [1.198, 5.716, 18.043], [3.258, 9.253, 23.149], [8.372, 9.349, 19.169], [6.755, 4.003, 23.151], [10.226, 2.759, 19.334], [3.464, 9.347, 17.598], [1.348, 6.828, 19.815], [3.258, 0.225, 21.76], [9.92, 4.44, 17.606], [8.505, 6.589, 22.049], [10.261, 8.004, 21.563], [7.795, 8.982, 16.247], [8.608, 1.426, 20.024], [10.258, 9.251, 23.15], [8.605, 3.988, 19.882], [3.259, 5.476, 21.762], [3.096, 6.645, 17.946], [4.964, 1.751, 19.798], [1.507, 6.589, 22.047], [8.69, 2.207, 17.857], [9.932, 6.924, 17.997], [4.161, 4.392, 19.005], [8.508, 7.958, 23.52], [8.507, 10.4, 23.578], [7.036, 2.552, 19.333], [3.209, 1.876, 17.744], [5.027, 6.854, 19.822], [10.258, 2.751, 21.569], [8.439, 0.099, 17.443], [10.291, 8.414, 19.446], [3.061, 2.912, 19.53], [1.381, 1.664, 19.946], [5.009, 1.34, 22.049], [3.259, 8.002, 21.565], [1.507, 5.149, 23.574], [5.007, 5.149, 23.576], [5.084, 5.802, 18.012], [1.507, 1.339, 22.051], [8.509, 2.708, 23.524], [8.858, 10.39, 13.498], [1.374, 4.107, 19.271], [8.504, 5.149, 23.578], [6.756, 5.475, 21.762], [1.515, 9.316, 19.515], [6.761, 8.004, 21.564], [1.507, 7.958, 23.518], [6.76, 0.227, 21.761], [1.508, 10.398, 23.577], [3.153, 8.205, 19.325], [10.256, 4.003, 23.153], [2.178, 4.443, 16.631], [6.936, 6.849, 18.048], [8.478, 6.858, 20.026], [8.509, 1.34, 22.052], [10.255, 5.475, 21.764], [2.617, 8.379, 15.133], [9.239, 0.867, 14.385], [4.062, 8.794, 15.982], [8.739, 1.09, 15.628], [6.649, 7.78, 15.554], [9.408, 2.907, 16.376], [0.502, 2.24, 16.832], [10.155, 9.447, 17.341], [2.129, 7.158, 15.347], [10.184, 1.795, 14.017], [5.175, 7.487, 16.483], [2.134, 2.587, 16.497], [3.114, 5.07, 15.838], [8.328, 3.904, 15.39], [5.065, 9.412, 19.476], [10.025, 8.26, 14.21], [5.526, 2.226, 15.732], [3.038, 2.577, 15.013], [0.998, 6.888, 16.095], [5.281, 1.006, 15.115]]}, "structure_after_r2SCAN": {"cell_angstrom": [10.5, 10.5, 29.0], "elements": "O O O O O O Si O O O O O Si Si O O Si O O Si O O Si Si O O O Si O Si Si O O O O O Si O O O Si O O Si Si Si O Si Si Si Si Si O O Si Si O O O O O Si O O Si O O O O O O O Hf O Hf Hf O Hf Hf Hf O Hf O O O O O O O Hf Hf O Hf Hf O O O O Hf O O O Hf O O O O Hf O O O O O Hf O O O Hf Hf Hf O Hf O O O Hf Hf O O O O O O O O O O Hf Hf O O O Hf O O B Al O Al Al O O B O O Al B O O O O O O B", "tags": "11011101000011110100001111110101011001101010001011111001111110011000000121112121222212212121211121221121211211122111211112222122112212222121112211111111111111111111", "positions_angstrom": [[8.78, 1.927, 11.623], [3.088, 10.322, 12.816], [5.738, 10.232, 6.534], [5.304, 8.114, 14.105], [8.963, 5.242, 13.456], [4.375, 1.214, 10.994], [6.43, 6.566, 7.762], [1.413, 8.503, 12.069], [1.25, 0.537, 7.647], [0.655, 1.933, 5.527], [3.642, 8.702, 6.972], [6.142, 5.999, 9.284], [5.37, 4.219, 12.23], [4.895, 6.398, 10.259], [10.06, 1.332, 9.327], [5.604, 9.66, 11.902], [0.728, 7.141, 8.163], [2.293, 2.029, 9.593], [9.621, 7.134, 5.617], [8.644, 1.46, 8.502], [10.139, 5.967, 7.921], [3.02, 0.403, 5.854], [3.757, 3.115, 14.688], [9.794, 4.819, 12.134], [6.271, 5.158, 13.23], [0.203, 6.099, 11.789], [9.513, 8.522, 11.397], [0.356, 7.61, 11.232], [0.461, 9.756, 5.422], [5.84, 8.22, 12.611], [0.999, 1.764, 8.684], [4.552, 4.966, 11.018], [2.16, 6.698, 7.511], [0.88, 7.436, 9.73], [6.429, 3.189, 11.549], [4.944, 6.432, 7.048], [1.363, 0.512, 6.031], [7.722, 2.511, 9.338], [7.413, 7.906, 12.598], [7.773, 0.113, 8.276], [3.356, 0.806, 9.792], [8.379, 9.39, 6.105], [4.181, 10.301, 15.678], [7.14, 9.61, 7.162], [4.124, 10.233, 6.912], [3.674, 7.267, 7.683], [5.186, 0.872, 13.705], [10.28, 2.947, 6.512], [1.829, 10.038, 11.84], [8.729, 8.795, 12.803], [10.188, 1.923, 12.426], [7.881, 3.038, 10.855], [8.718, 4.441, 10.961], [0.056, 8.493, 7.568], [9.87, 8.713, 6.115], [4.572, 0.292, 12.331], [0.217, 3.471, 12.364], [0.714, 0.728, 12.019], [4.299, 3.474, 13.209], [7.39, 6.401, 15.27], [2.013, 5.926, 14.598], [9.252, 5.818, 6.564], [8.962, 2.128, 7.05], [5.131, 7.265, 11.557], [7.553, 5.09, 14.242], [9.746, 4.379, 5.921], [3.961, 7.389, 9.278], [6.796, 8.162, 7.826], [7.65, 5.815, 6.97], [4.055, 0.388, 8.405], [0.745, 3.134, 7.827], [2.418, 10.092, 10.322], [4.111, 6.4, 21.711], [5.786, 4.182, 17.887], [3.82, 0.289, 17.836], [7.519, 5.284, 18.154], [4.11, 2.516, 23.184], [5.904, 8.037, 19.211], [2.36, 3.812, 22.814], [8.963, 7.891, 15.917], [0.611, 2.517, 23.186], [5.862, 9.063, 22.812], [9.361, 0.033, 21.426], [5.86, 2.562, 21.23], [3.603, 4.507, 15.603], [4.113, 7.768, 23.182], [4.11, 10.208, 23.236], [5.78, 0.681, 17.756], [2.358, 2.561, 21.229], [0.355, 5.572, 17.734], [2.36, 9.062, 22.812], [7.536, 9.183, 18.97], [5.858, 3.812, 22.814], [9.388, 2.639, 18.995], [2.581, 9.246, 17.318], [0.481, 6.678, 19.503], [2.36, 0.034, 21.422], [9.103, 4.321, 17.29], [7.608, 6.398, 21.712], [9.364, 7.813, 21.225], [7.064, 8.87, 16.166], [7.738, 1.248, 19.645], [9.361, 9.06, 22.813], [7.725, 3.849, 19.527], [2.362, 5.285, 21.425], [2.24, 6.49, 17.667], [4.075, 1.588, 19.49], [0.61, 6.398, 21.71], [7.816, 2.138, 17.53], [9.1, 6.804, 17.728], [3.267, 4.218, 18.643], [7.611, 7.767, 23.183], [7.61, 10.209, 23.241], [6.172, 2.44, 19.007], [2.385, 1.731, 17.41], [4.215, 6.667, 19.478], [9.361, 2.56, 21.232], [7.669, 0.011, 17.317], [9.485, 8.286, 19.17], [2.174, 2.742, 19.199], [0.496, 1.501, 19.608], [4.112, 1.149, 21.711], [2.362, 7.812, 21.227], [0.61, 4.958, 23.237], [4.11, 4.958, 23.238], [4.193, 5.642, 17.688], [0.61, 1.148, 21.714], [7.612, 2.518, 23.187], [8.347, 10.323, 13.228], [0.52, 3.97, 18.98], [7.607, 4.958, 23.24], [5.859, 5.284, 21.424], [0.708, 9.169, 19.308], [5.864, 7.813, 21.226], [0.61, 7.767, 23.181], [5.863, 0.036, 21.424], [0.611, 10.208, 23.239], [2.312, 8.06, 19.023], [9.359, 3.812, 22.816], [1.332, 4.295, 16.261], [6.112, 6.76, 17.568], [7.508, 6.636, 19.677], [7.612, 1.15, 21.715], [9.358, 5.285, 21.426], [1.839, 8.264, 14.85], [8.694, 0.727, 14.197], [3.237, 8.7, 15.744], [8.088, 0.917, 15.399], [5.942, 7.551, 15.68], [8.657, 2.731, 16.085], [-0.274, 2.122, 16.69], [9.405, 9.368, 17.209], [1.324, 7.052, 15.06], [9.733, 1.625, 13.97], [4.256, 7.352, 16.242], [1.33, 2.442, 16.157], [2.251, 4.93, 15.459], [7.643, 3.72, 15.056], [4.227, 9.237, 19.162], [9.544, 8.281, 14.084], [4.699, 2.111, 15.576], [2.283, 2.455, 14.666], [0.235, 6.793, 15.88], [4.715, 0.86, 14.976]]}, "run_times": ["melt and quench of 2 cells with the learned potential PET-MAD, 64 runs (164 atoms): 2,103 to 6,297 s each on 4 vCPUs (AMD EPYC, Intel Xeon).", "r²SCAN relaxation, 128 runs (164 atoms): 118 to 925 s each on 16 vCPUs (AMD EPYC, Intel Xeon).", "HSE06 single point, 4 runs (164 atoms): 369 to 558 s each on 16 vCPUs (AMD EPYC)."]}